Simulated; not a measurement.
{"formula": "Zn3Sn2O7", "space_group": "Cmc2_1", "property": "spin–orbit splittings at the band edges", "method": {"name": "r²SCAN with spin–orbit coupling", "program": "dft", "known_error": "In our tests on 11 semiconductors with no atom heavier than tellurium, r²SCAN's split-off energies were typically 5% under the measured ones (in Carrier and Wei, arXiv:cond-mat/0403409), while its gaps are usually too narrow, and its spin splittings have had only one test against measurement (Sakano et al., arXiv:1205.3005)."}, "notes": ["The bands, and so the gap, were made self-consistent with spin–orbit coupling, with no atom moved.", "The remaining notes are on the crystal's structure and ground state.", "The gap of an oxide of Zn, Cd, In or tetravalent Sn in r²SCAN is often half the real one."], "values": {"r²SCAN_gap_without_the_coupling_eV": 1.88, "r²SCAN_gap_with_the_coupling_eV": 1.88, "valence_top_at": "Γ", "conduction_bottom_at": "Γ", "valence_spin_splitting_meV": 0, "valence_spin_splitting_coefficient_α_eV_Å": "under 0.05", "conduction_spin_splitting_meV": 0, "conduction_spin_splitting_coefficient_α_eV_Å": "under 0.05"}, "structure": {"cell": {"a": 18.785, "b": 5.327, "c": 5.312}, "sites": [["Zn", "4a", 0, 0.2465, 0], ["Zn", "8b", 0.2045, 0.2764, 0.0667], ["Sn", "8b", 0.1038, 0.2473, 0.5294], ["O", "4a", 0, 0.1204, 0.6242], ["O", "8b", 0.0745, 0.4185, 0.2014], ["O", "8b", 0.1358, 0.0826, 0.8558], ["O", "8b", 0.2056, 0.3692, 0.4386]], "relaxed_in": "r²SCAN", "starting_structure": "a calculated one from the Alexandria database"}, "ground_state": {"method": "r²SCAN", "program": "dft", "energy_above_hull_meV_per_atom": 55, "magnetic_order": "none"}, "notes_on_the_results": {"notes": ["Without the coupling, neither edge is a threefold level that lies clear of the other bands, so no split-off energy is given.", "Spins at the valence edge: the band's two branches lie within 1 meV of each other. Near Γ they have no splitting that is linear in k, or one with a coefficient under 0.05 eV Å. The fit gives about 0.024, which is too small to be resolved here.", "Spins at the conduction edge: the band's two branches lie within 1 meV of each other. Near Γ they have no splitting that is linear in k, or one with a coefficient under 0.05 eV Å."]}, "run_times": {"this_property": ["r²SCAN+SOC single point with band energies (24 atoms, 36 k-points, with a search for the band edges over many further k-points): 74 s on 16 vCPUs (AMD EPYC)."]}}